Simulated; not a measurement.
{"formula": "Ho2Se3", "space_group": "Fddd", "property": "effective masses", "method": {"name": "r²SCAN+rVV10 without spin–orbit coupling or phonons, as the bare bands' conductivity masses, averaged over each edge's carriers at 300 K", "program": "Our DFT code and BoltzTraP2 26.3.1", "known_error": "We have no test with 4f electrons in the core, and in our tests against HSE06 with spin–orbit coupling, r²SCAN's mean masses were 8% off for the electrons of 12 semiconductors and 13% off for the holes of nine, which were mostly too light."}, "notes": ["A carrier's mass is the harmonic mean over directions.", "The distance to the next band is the least at one k-point, among the states within 0.1 eV of the edge.", "Real 4f levels, which are left out, can lie within the gap, and then take the place of a band edge.", "Coordinates of k are in the reciprocal axes of the conventional cell.", "The remaining notes are on the crystal's structure and ground state.", "Ho is calculated as trivalent, with its 4f electrons held in the core, so their moment and levels are left out. Its PAW file is pslibrary's, regenerated with an added f projector that was set by agreement with VASP.", "The gap in r²SCAN+rVV10 is typically 20 to 30% too narrow, by our tests."], "values": {"electron_mass_mₑ": 0.38, "electron_masses_by_direction_mₑ": {"along b": 0.32, "along a": 0.41, "along c": 0.44}, "electron_density_of_states_mass_mₑ": 0.85, "effective_density_of_conduction_states_at_300_K_per_cm3": 2e+19, "conduction_bottom_at": "zone-boundary point k = (0, 1, 0)", "distance_to_the_next_conduction_band_eV": 0.0, "hole_mass_mₑ": 0.8, "hole_masses_by_direction_mₑ": {"along b": 0.74, "along a": 0.79, "along c": 0.9}, "hole_density_of_states_mass_mₑ": 1.3, "effective_density_of_valence_states_at_300_K_per_cm3": 3.6e+19, "valence_top_at": "Γ", "distance_to_the_next_valence_band_eV": 0.0}, "structure": {"origin_choice": 2, "cell": {"a": 8.101, "b": 11.363, "c": 24.185}, "sites": [["Ho", "16g", 0.125, 0.125, 0.0409], ["Ho", "16g", 0.125, 0.125, 0.3776], ["Se", "16e", 0.369, 0.125, 0.125], ["Se", "32h", 0.1185, 0.3731, 0.2064]], "relaxed_in": "r²SCAN+rVV10", "starting_structure": "a calculated one from the Materials Project"}, "ground_state": {"method": "r²SCAN+rVV10", "program": "our DFT code", "energy_above_hull_meV_per_atom": 0, "magnetic_order_without_4f_moments": "none"}, "notes_on_the_results": {"notes": ["Two bands meet at the conduction bottom, to within 5 meV."]}, "run_times": {"this_property": ["Our DFT code, r²SCAN+rVV10 single point with band energies, 6 runs (20 atoms, 25 k-points): from 13 s (bands at 26 k-points) to 75 s (bands at 320 k-points) on 16 vCPUs (AMD EPYC), summing to 5.4 min.", "BoltzTraP2, band interpolation and Boltzmann transport (20 atoms, 7 bands, 640 irreducible k-points): 14 s on 4 vCPUs (Intel Xeon).", "Together these used 87 vCPU-minutes."]}}